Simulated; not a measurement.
{"material": "amorphous Mo₅₇W₄₃", "nominal_atomic_percent": {"Mo": 57.0, "W": 43.0}, "how_its_cells_were_made": "The learned potential PET-MAD-S 1.6 cooled 6 melts of about 100 atoms (starting temperature 2600 to 2900 K) at 21 to 190 K/ps, with its pressure corrected to DFT's, to 45% of their starting temperature, and then to 300 K in a few ps. VASP, in r²SCAN at one k-point, without spin, then relaxed each glass's atoms and volume at 0 K. So fast a quench leaves more disorder than a real glass has, and the composition may really crystallise or unmix.", "cell": "Number 4 of 6. One cell's values scatter about the glass's.", "atoms_in_the_cell": {"Mo": 57, "W": 43}, "structure": {"method": "A learned potential's quench, relaxed in r²SCAN by VASP.", "cubic_cell_side_angstrom": 11.758, "positions_angstrom": {"Mo": [[1.36, 7.39, 11.04], [1.05, 7.68, 8.41], [5.4, 0.75, 2.07], [3.12, 11.56, 10.13], [7.64, 4.67, 1.16], [9.8, 3.89, 11.65], [10.37, 0.91, 3.99], [1.24, 2.61, 3.86], [7.3, 11.07, 0.25], [5.73, 7.58, 3.97], [6.42, 8.58, 11.47], [4.04, 4.18, 7.46], [8.21, 10.95, 4.87], [10.68, 3.7, 4.89], [8.23, 6.44, 10.54], [2.44, 2.78, 11.37], [8.11, 9.53, 9.41], [8.96, 8.97, 0.44], [10.95, 4.99, 2.55], [8.29, 1.79, 5.31], [6.03, 9.36, 5.83], [3.45, 9.2, 5.47], [0.49, 0.84, 5.65], [8.56, 9.2, 6.82], [8.28, 5.65, 3.73], [5.59, 10.56, 9.46], [3.34, 5.61, 0.06], [6.26, 7.82, 8.77], [9.98, 0.53, 0.81], [5.76, 2.53, 6.07], [4.14, 9.83, 3.04], [6.82, 3.05, 3.38], [9.53, 0.01, 7.51], [7.33, 6.91, 6.22], [0.15, 3.2, 9.66], [10.56, 8.34, 10.04], [11.15, 5.87, 9.96], [3.95, 7.77, 1.38], [10.19, 6.99, 5.65], [4.69, 10.55, 0.47], [4.74, 6.82, 6.47], [2.67, 2.03, 8.84], [3.84, 8.55, 10.64], [2.29, 6.25, 6.73], [8.52, 4.45, 6.16], [4.29, 11.46, 7.11], [6.93, 11.59, 7.24], [11.05, 9.65, 7.66], [11.38, 5.22, 7.25], [9.21, 6.94, 8.09], [9.38, 2.93, 2.57], [7.9, 2.36, 7.91], [5.34, 1.81, 8.5], [10.19, 10.88, 10.21], [1.24, 3.48, 6.78], [1.92, 4.89, 9.27], [5.27, 5.42, 2.46]], "W": [[2.38, 4.26, 2.26], [2.18, 10.01, 0.75], [5.58, 0.14, 4.65], [0.18, 2.41, 1.32], [5.86, 4.94, 5.02], [9.76, 10.25, 2.66], [0.35, 0.66, 8.53], [10.38, 6.7, 0.59], [1.73, 10.74, 7.01], [10.7, 7.71, 3.09], [10.49, 2.5, 7.23], [0.75, 4.81, 0.23], [3.95, 6.45, 9.1], [5.82, 6.0, 11.23], [4.51, 3.88, 10.0], [11.48, 9.45, 0.7], [5.07, 1.3, 11.08], [7.39, 7.2, 1.73], [3.27, 4.43, 5.0], [7.6, 2.02, 0.64], [10.83, 10.04, 5.09], [8.38, 8.38, 4.18], [0.68, 0.38, 11.29], [3.18, 6.89, 3.9], [1.12, 9.93, 9.85], [3.1, 1.78, 6.11], [9.31, 4.38, 8.92], [6.74, 9.77, 2.49], [3.57, 8.97, 8.08], [0.85, 5.59, 4.47], [9.83, 1.79, 10.06], [2.89, 0.04, 4.17], [5.0, 3.38, 0.94], [1.46, 9.24, 3.26], [0.87, 8.21, 5.65], [7.58, 0.61, 9.84], [7.15, 3.52, 10.36], [6.56, 5.03, 8.22], [0.56, 11.67, 2.51], [4.25, 2.54, 3.57], [2.85, 1.09, 1.53], [7.92, 0.6, 2.79], [1.25, 7.04, 1.85]]}}, "density": {"method": "The volume that VASP's r²SCAN gave after the learned potential's quench.", "known_error": "Against 31 measured amorphous metals it was 3% high on average, and its root-mean-square error in a change was 9%.", "g_per_cm3": 13.7}, "resistivity": {"method": "Calculated by the Kubo–Greenwood formula, in r²SCAN without spin, by our plane-wave PAW DFT code, at 500 eV on a shifted 3×3×3 mesh. The formula's delta function is broadened to a half-width of 0.1 eV at 1/e of its height. The conductivity is averaged over the axes. The structure is VASP's relaxed one, with no thermal motion, so the temperature enters only by the Fermi function. Spin–orbit coupling, localisation beyond the cell, and a real sample's impurities, voids and surfaces are left out.", "known_error": "It narrowly missed our bar on 93 measured amorphous metals with under 40% of Mn, Fe and Co. It was about 10% low on average, and the root-mean-square error of the logarithm was 26% (32% among films), against 53% for one constant. By a split made afterwards, the 71 that are based on transition metals give 21% against 28%, with 83% of clearly different pairs in the right order, where our bar is 85%. All ten that measure over 300 µΩ cm came out at 0.4 to 0.7 of that. Only one of the 93 held nitrogen, and none was a boride or phosphide of an early transition metal.", "at_300_k_microohm_cm": 109.0, "at_other_broadenings_microohm_cm": {"0.05 eV": 108.0, "0.2 eV": 108.0, "0.4 eV": 108.0}, "notes_on_the_results": {"cautions": ["Among the checked alloys that were calculated at 100 to 200 µΩ cm, one constant did as well as this method (22%), so a small difference from another such alloy may not be real."]}}, "density_of_states": {"method": "Our sums over the same levels, in r²SCAN without spin, by our plane-wave PAW DFT code, each broadened by exp(−x²/s²) with s = 0.15 eV, and counting both spins.", "known_error": "It wasn't checked against measurements. A measured Sommerfeld coefficient is larger than the bare one, by the electrons' coupling to vibrations and spins.", "at_the_fermi_level_per_ev_and_atom": 0.8}, "run_times": ["r²SCAN ground state and Kubo–Greenwood sums in our DFT code (100 atoms): 320 s on 16 vCPUs (AMD EPYC)."]}